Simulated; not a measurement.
{"formula": "Sc4MgZr", "space_group": "C2/m", "property": "a calculation that gave no result", "of": {"calculation": "the spins' linear response", "settings": {"transition": "Néel", "functional": "r2SCAN"}}, "method": {"name": "the spins' linear response, for the crystal as relaxed in r²SCAN", "program": "dft"}, "notes": ["The remaining notes are on the crystal's structure and ground state.", "r²SCAN can give a metal moments that are too large, or that the real one lacks, and can choose the wrong order."], "structure": {"cell": {"a": 10.23, "b": 4.612, "c": 6.531, "beta": 109.08}, "sites": [["Sc", "4i", 0.3325, 0, 0.1751], ["Sc", "4i", 0.3347, 0, 0.6595], ["Mg", "2a", 0, 0, 0], ["Zr", "2c", 0, 0, 0.5]], "relaxed_in": "r²SCAN", "starting_structure": "a calculated one from the Alexandria database"}, "ground_state": {"method": "r²SCAN", "program": "dft", "energy_above_hull_meV_per_atom": 79, "magnetic_order": "antiferromagnetic"}, "notes_on_the_results": {"notes": ["The calculation in r²SCAN gave no ordering temperature. The response couldn't be completed, as happens where a moment dies on the finer mesh or the state is unstable, so there are no values."]}, "run_times": {"this_calculation": ["r²SCAN single point (12 atoms, 60 k-points, spin-polarised, light settings): 9 s on 16 vCPUs (Intel Xeon).", "r²SCAN single point with exchange couplings, stopped by an error (12 atoms, 315 k-points, spin-polarised): 3.3 min on 16 vCPUs (AMD EPYC).", "Together these used 55 vCPU-minutes."]}}